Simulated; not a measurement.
{"formula": "Nb2S9", "space_group": "P-1", "property": "dielectric response", "method": {"name": "r²SCAN perturbation theory for the field, and r²SCAN+rVV10 finite displacements for the vibrations, at 0 K", "program": "dft", "known_error": "In our tests against measurements, in r²SCAN, electronic permittivities over 5, in transition metals' compounds, were typically 16% too high (12 crystals), and static ones under 20 in those compounds were 13% off (10, mostly measured at room temperature)."}, "notes": ["In our tests on crystals that have gaps under 1.5 eV and no Pb or Bi, the electronic permittivity was up to 40% off.", "The indices and the reflectance, at normal incidence, hold well below the gap and above the vibrations, and the polarisability is by Clausius and Mossotti's relation. A single permittivity is a mean over directions, and the single index and the reflectance follow from the mean electronic permittivity. The principal indices are listed lowest first, and the birefringence is their spread.", "Tensors have x along a and y in the plane of a and b, and a Born tensor is that of the atom at its site's listed position, with a row for each direction of the field. An element's sites are numbered in the structure's order.", "The listed frequencies are harmonic, at Γ and transverse, with each degenerate set given once. Stability away from Γ wasn't calculated.", "The remaining notes are on the crystal's structure and ground state.", "The gap in r²SCAN+rVV10 is typically 20 to 30% too narrow, by our tests."], "caution": "Some of these results are doubtful; see the notes after them.", "values": {"static_permittivity": 7.21, "electronic_permittivity": 6.49, "ionic_permittivity": 0.72, "refractive_index": 2.55, "principal_refractive_indices": [2.254, 2.46, 2.886], "birefringence": 0.632, "reflectance_below_the_gap": 0.19, "electronic_polarisability_Å3_per_formula_unit": 38.1, "static_permittivity_tensor": [[7.98, 0.33, 1.0], [0.33, 6.73, 1.49], [1.0, 1.49, 6.92]], "electronic_permittivity_tensor": [[6.96, 0.57, 1.0], [0.57, 6.1, 1.12], [1.0, 1.12, 6.41]], "born_charges_e": [{"site": "Nb1", "mean": 1.28, "tensor": [[0.84, 0.69, 0.34], [0.56, 1.7, 1.1], [0.38, 0.85, 1.31]]}, {"site": "Nb2", "mean": 1.62, "tensor": [[1.42, 0.36, 0.39], [-0.04, 1.19, 1.02], [0.34, 1.11, 2.26]]}, {"site": "S1", "mean": 0.1, "tensor": [[0.01, 0.02, 0.18], [0.26, 0.03, -0.72], [0.34, -0.38, 0.25]]}, {"site": "S2", "mean": -0.34, "tensor": [[-0.36, 0.04, 0.08], [0.25, -0.47, -0.01], [-0.21, 0.11, -0.2]]}, {"site": "S3", "mean": -0.51, "tensor": [[-0.45, -0.19, 0.1], [0.15, -0.43, -0.36], [-0.08, -0.23, -0.64]]}, {"site": "S4", "mean": 0.09, "tensor": [[0.47, -0.97, 0.1], [-0.78, 0.33, -0.25], [0.14, -0.14, -0.52]]}, {"site": "S5", "mean": -0.45, "tensor": [[0.1, -0.47, -0.72], [-0.73, -0.79, 0.14], [-0.58, -0.07, -0.66]]}, {"site": "S6", "mean": -0.34, "tensor": [[-0.24, -0.15, -0.25], [0.37, -0.51, -0.2], [-0.62, -0.16, -0.27]]}, {"site": "S7", "mean": -0.44, "tensor": [[-0.31, 0.25, -0.37], [-0.35, -0.6, -0.35], [-0.29, -0.72, -0.4]]}, {"site": "S8", "mean": -0.09, "tensor": [[0.01, -0.11, 0.03], [-0.32, -0.07, 0.1], [0.22, 0, -0.21]]}, {"site": "S9", "mean": -0.93, "tensor": [[-1.51, 0.54, 0.11], [0.63, -0.37, -0.46], [0.36, -0.36, -0.9]]}], "infrared_active_frequencies_cm-1": [49, 71, 100, 119, 129, 133, 146, 173, 179, 209, 225, 242, 245, 255, 264, 272, 281, 286, 305, 319, 321, 347, 356, 366, 377, 414, 463, 507, 528, 555], "permittivity_that_each_adds": [0.03, 0.11, 0.01, 0.01, 0.07, 0.08, 0.0, 0.0, 0.04, 0.0, 0.04, 0.01, 0.01, 0.01, 0.0, 0.03, 0.02, 0.01, 0.08, 0.05, 0.02, 0.03, 0.0, 0.0, 0.0, 0.02, 0.01, 0.01, 0.01, 0.0], "other_optical_frequencies_cm-1": [47, 65, 78, 92, 123, 131, 138, 148, 159, 183, 191, 204, 218, 233, 246, 256, 269, 280, 286, 287, 301, 317, 320, 333, 339, 340, 347, 358, 415, 466, 510, 532, 561], "highest_polar_longitudinal_frequency_cm-1": 556}, "structure": {"cell": {"a": 7.793, "b": 8.143, "c": 7.886, "alpha": 98.66, "beta": 91.12, "gamma": 94.31}, "sites": [["Nb", "2i", 0.0921, 0.1371, 0.1006], ["Nb", "2i", 0.4133, 0.3958, 0.3591], ["S", "2i", 0.0087, 0.5847, 0.7934], ["S", "2i", 0.0323, 0.8592, 0.1928], ["S", "2i", 0.0916, 0.3104, 0.4102], ["S", "2i", 0.1781, 0.0031, 0.8114], ["S", "2i", 0.2301, 0.4304, 0.084], ["S", "2i", 0.3503, 0.6933, 0.4632], ["S", "2i", 0.3978, 0.0927, 0.2061], ["S", "2i", 0.4258, 0.3343, 0.6635], ["S", "2i", 0.4398, 0.7371, 0.8947]], "relaxed_in": "r²SCAN+rVV10", "starting_structure": "a guess, made by putting other elements into another crystal's structure, and relaxing or resizing it with learned potentials"}, "ground_state": {"method": "r²SCAN+rVV10", "program": "dft", "energy_above_hull_meV_per_atom": 26, "magnetic_order": "none"}, "notes_on_the_results": {"notes": ["The least direct gap is only 1.39 eV in r²SCAN+rVV10, whose gaps are usually too narrow, so the electronic permittivity and the figures that grow with it may be too large. In our tests r²SCAN's ε∞ was 7% above measurement in GaAs, but 29% in Cu₂O, whose band edge has d states.", "Of the 0.72 that the ions add to the mean permittivity, 0.11 comes from the vibration at 71 cm⁻¹ (kinetic energy 61% S and 39% Nb), 0.08 from that at 305 cm⁻¹ (65% S and 35% Nb) and 0.08 from that at 133 cm⁻¹ (89% S and 11% Nb). The polar vibrations' mean frequency, weighted by what each adds and taken over inverse squares, is 135 cm⁻¹. That leaves out those under 71 cm⁻¹, which together add only 0.03.", "The lowest optical vibration's kinetic energy is 97% S, and the highest one's 99% S.", "The structure's symmetry forbids piezoelectricity."]}, "run_times": {"this_property": ["r²SCAN+rVV10 finite-difference Γ-point phonons with their ground state (22 atoms, 48 k-points): 10 min on 16 vCPUs (AMD EPYC).", "r²SCAN DFPT permittivity and Born charges with their ground state (22 atoms, 48 k-points, further k-points of its own for the field's response): 69 s on 16 vCPUs (AMD EPYC).", "Together these used 3.0 vCPU-hours."]}}